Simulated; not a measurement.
{"formula": "V4GaAsN2", "space_group": "P-6m2", "property": "plasma frequency and Fermi velocity", "method": {"name": "r²SCAN", "program": "The DFT code and BoltzTraP2 26.3.1", "known_error": "In our tests on 28 metals, its plasma frequencies missed the measured ones by 13% in the median and were mostly too high, most of all in the magnets Fe and FeSn, at 1.7 and 2.6 times the measured."}, "notes": ["BoltzTraP2 interpolated the bands from 208 irreducible k-points. The sums over the Fermi surface are at 300 K, without spin–orbit coupling. The plasma frequency is Drude's, unscreened. All electrons are taken to have one mean free path λ, which isn't calculated. Correlations that make electrons heavier are left out.", "These are the figures of the magnetic order that is given, and can change much with that order.", "The remaining notes are on the crystal's structure and ground state.", "r²SCAN can give a metal moments that are too large, or that the real one lacks, and can choose the wrong order."], "caution": "The crystal's structure or ground state is in some doubt; see the notes after the results.", "values": {"plasma_frequency_eV": 3.37, "rms_fermi_velocity_1e5_m_per_s": 3.07, "resistivity_times_mean_free_path_1e-16_ohm_m2": 14.6, "lowest_plasma_frequency_eV": 2.64, "highest_plasma_frequency_eV": 3.68, "resistivity_times_mean_free_path_along_best_axis_1e-16_ohm_m2": 11.7, "resistivity_times_mean_free_path_along_worst_axis_1e-16_ohm_m2": 29.3, "spin_polarisation_of_current_percent": -10}, "structure": {"cell": {"a": 3.015, "c": 12.026}, "sites": [["V", "2g", 0, 0, 0.3448], ["V", "2h", "1/3", "2/3", 0.1733], ["Ga", "1a", 0, 0, 0], ["As", "1d", "1/3", "2/3", 0.5], ["N", "2i", "2/3", "1/3", 0.2576]], "relaxed_in": "r²SCAN", "starting_structure": "a calculated one from the Open Quantum Materials Database"}, "ground_state": {"method": "r²SCAN", "program": "dft", "energy_above_hull_meV_per_atom": 95, "magnetic_order": "ferrimagnetic", "kind_of_order_is_decided_in_this_method": false}, "notes_on_the_results": {"notes": ["The plasma frequency is 3.68 eV in the ab plane and 2.64 along c, with a root mean square of 3.37.", "The resistivity times λ is 11.7 × 10⁻¹⁶ Ω m² in the ab plane and 29.3 along c, with a harmonic mean of 14.6.", "The mean plasma frequency is 2.26 eV for the majority spin and 2.50 eV for the minority spin, which add in squares. In these sums the two spins have 0.25 and 0.29 states per eV and atom, with root-mean-square velocities of 3.03 and 3.11 × 10⁵ m/s. With one relaxation time, the current's spin polarisation is 10%, in favour of the minority spin.", "The remaining notes are on the crystal's structure and ground state.", "The magnetic order is undecided, since the lowest states are too close to rank with confidence."]}, "run_times": {"this_property": ["r²SCAN single point with band energies, 3 runs (8 atoms, 1,024 k-points, spin-polarised): from 29 s (bands at 81 k-points) to 39 s (bands at 320 k-points) on 16 vCPUs (Intel Xeon), summing to 98 s.", "BoltzTraP2, band interpolation and Boltzmann transport, 2 runs (8 atoms, 10 bands): 6 s (81 irreducible k-points) and 8 s (208 irreducible k-points) on 4 vCPUs (Intel Xeon).", "Together these used 27 vCPU-minutes."]}}